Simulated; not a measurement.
{"formula": "MgTiO3", "space_group": "P-1", "property": "band gap under pressure", "method": {"name": "r²SCAN, from cells of slightly less and more volume with the shape and atoms relaxed, at 0 K", "program": "dft", "known_error": "In our tests of r²SCAN on nine mostly stiff crystals without moments, the gap's dE/d ln V was on average 1.0 eV from the measured one and its dE/dP 7 meV per GPa, though a soft crystal's error per GPa can be many times that."}, "notes": ["The remaining notes are on the crystal's structure and ground state.", "In a wide-gap oxide of Ti, V, Nb, Ta, Mo or W, the gap in r²SCAN is typically 0 to 15% below the measured edge of absorption, by our tests."], "caution": "Some of these results are doubtful; see the notes after them.", "values": {"gap_slope_with_pressure_meV_per_GPa": 14.5, "gap_slope_with_log_volume_eV": -0.96, "least_direct_gap_slope_with_log_volume_eV": -1.69, "hydrostatic_bulk_modulus_GPa": 66.0}, "measured": ["Measured on MgTiO3 (R-3): bulk modulus 161 GPa (single crystal, high-pressure single-crystal X-ray diffraction)."], "structure": {"cell": {"a": 5.421, "b": 5.466, "c": 5.714, "alpha": 64.89, "beta": 70.92, "gamma": 71.89}, "sites": [["Mg", "2i", 0.0772, 0.451, 0.2457], ["Ti", "2i", 0.4127, 0.7496, 0.5756], ["O", "2i", 0.1643, 0.6852, 0.8716], ["O", "2i", 0.267, 0.5415, 0.4539], ["O", "2i", 0.3466, 0.1049, 0.3417]], "relaxed_in": "r²SCAN", "starting_structure": "a calculated one from the Alexandria database"}, "ground_state": {"method": "r²SCAN", "program": "dft", "energy_above_hull_meV_per_atom": 134, "band_gap_eV": 3.97, "magnetic_order": "none"}, "notes_on_the_results": {"notes": ["With 2% less and more volume (steps of 0.02 in ln V), and the shape and atoms relaxed, the pressure changes by +1.30 and −1.34 GPa, which is a bulk modulus of 66.0 GPa. Each 1% of volume changes a by 0.14%, b by 0.23% and c by 0.45%, and the angles too.", "The r²SCAN gap changes by +19 meV when squeezed and by −20 meV when stretched, so dE/d ln V is −0.96 eV and dE/dP is 14.5 meV per GPa.", "The least direct gap changes by +34 meV when squeezed and by −34 meV when stretched, so its dE/d ln V is −1.69 eV and its dE/dP is 25.6 meV per GPa.", "A slope of under 1 eV in the volume is within the method's error, so even its sign is unsure.", "The remaining notes are on the crystal's structure and ground state.", "The crystal lies 134 meV per atom above another structure of this formula, a measured one (COD 9003758) in space group R-3."]}, "run_times": {"this_property": ["r²SCAN relaxation in a fixed cell, 11 runs (10 atoms, 252 k-points): from 7 s (2 steps) to 20 s (5 steps) on 16 vCPUs, summing to 2.6 min.", "r²SCAN single point with band energies, 2 runs (10 atoms, 80 k-points, bands at 126 k-points): 7 s each on 16 vCPUs (AMD EPYC).", "r²SCAN single point with band energies (10 atoms, 80 k-points, bands at 106 k-points): 11 s on 4 vCPUs (AMD EPYC).", "Together these used 46 vCPU-minutes."]}}